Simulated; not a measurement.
{"formula": "Ag2HgGeSe2S2", "space_group": "C2", "property": "Bader charges", "method": {"name": "r²SCAN+rVV10, with Bader's analysis of the density", "program": "our DFT code", "known_error": "In our tests on over 100 crystals, our DFT code's and VASP's mean charges of an element differed by 0.01 e in the median, and by about 0.3 e at most, in perchlorates, where our DFT code's match a calculation with all the electrons."}, "notes": ["A Bader charge is not an oxidation state: in a salt it's usually smaller, and in an alloy it also counts how the atoms share the space.", "Our own script averages the atoms' charges, and gives any maximum of the density on a bond between two like atoms of a non-metal or metalloid to those atoms.", "The values leave out spin–orbit coupling.", "The remaining notes are on the crystal's structure and ground state.", "r²SCAN+rVV10 puts Cu's and Ag's filled d levels too high, so such a compound's gap is typically 0.6 to 1.1 eV too narrow, and can close."], "caution": "The crystal's structure or ground state is in some doubt; see the notes after the results.", "values": {"mean_charges_e": {"Ag": 0.39, "Hg": 0.51, "Ge": 1.22, "Se": -0.51, "S": -0.74}, "mean_basin_volumes_Å3": {"Ag": 21.9, "Hg": 25.4, "Ge": 14.6, "Se": 29.0, "S": 25.2}}, "structure": {"cell": {"a": 12.978, "b": 5.687, "c": 5.764, "beta": 115.45}, "sites": [["Ag", "4c", 0.2427, 0, 0.2915], ["Hg", "2a", 0, 0.3998, 0], ["Ge", "2b", 0, 0.9313, 0.5], ["Se", "4c", 0.1313, 0.1796, 0.829], ["S", "4c", 0.1072, 0.7241, 0.3598]], "relaxed_in": "r²SCAN+rVV10", "starting_structure": "a calculated one from the Open Quantum Materials Database"}, "ground_state": {"method": "r²SCAN+rVV10", "program": "our DFT code", "energy_above_hull_meV_per_atom": 21, "magnetic_order": "none"}, "notes_on_the_results": {"notes": ["The remaining notes are on the crystal's structure and ground state.", "The crystal's relaxation moved far from the starting structure."]}, "run_times": {"this_property": ["Our DFT code, r²SCAN+rVV10 single point with Bader charges (8 atoms, 200 k-points): 26 s on 4 vCPUs (AMD EPYC)."]}}